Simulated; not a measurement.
{"formula": "LiPb2IO6", "space_group": "C2/m", "property": "effective masses", "method": {"name": "r²SCAN without spin–orbit coupling or phonons, as the bare bands' conductivity masses, averaged over each edge's carriers at 300 K", "program": "The DFT code and BoltzTraP2 26.3.1", "known_error": "Without spin–orbit coupling, masses in compounds of Tl, Pb, Bi, Po or At can be far off, and in our tests on two lead chalcogenides were about four times the measured ones or more."}, "notes": ["A carrier's mass is the harmonic mean over directions.", "The distance to the next band is the least at one k-point, among the states within 0.1 eV of the edge.", "Spin–orbit coupling on its heavy atoms can change the masses markedly.", "Coordinates of k are in the reciprocal axes of the conventional cell.", "The remaining notes are on the crystal's structure and ground state.", "The gap in r²SCAN is typically 20 to 30% too narrow, by our tests."], "caution": "Some of these results are doubtful; see the notes after them.", "values": {"electron_mass_mₑ": 1.2, "electron_masses_by_direction_mₑ": {"along b": 0.99, "at 16° from the normal to the bc plane": 1.3, "at 16° from c": 1.6}, "electron_density_of_states_mass_mₑ": 1.2, "effective_density_of_conduction_states_at_300_K_per_cm3": 3.4e+19, "conduction_bottom_at": "Γ", "distance_to_the_next_conduction_band_eV": 2.98, "hole_mass_mₑ": 1.7, "hole_masses_by_direction_mₑ": {"along b": 1.4, "at 12° from the normal to the bc plane": 1.5, "at 12° from c": 2.8}, "hole_density_of_states_mass_mₑ": 4.7, "effective_density_of_valence_states_at_300_K_per_cm3": 2.6e+20, "valence_top_at": "near k = (0.35, 0.5, −0.33)", "distance_to_the_next_valence_band_eV": 0.18}, "structure": {"cell": {"a": 9.783, "b": 5.654, "c": 5.723, "beta": 125.45}, "sites": [["Li", "2a", 0, 0, 0], ["Pb", "4i", 0.2487, 0, 0.7441], ["I", "2d", 0, 0.5, 0.5], ["O", "4i", 0.2666, 0, 0.2205], ["O", "8j", 0.0257, 0.2642, 0.2953]], "relaxed_in": "r²SCAN", "starting_structure": "a calculated one from the Alexandria database"}, "ground_state": {"method": "r²SCAN", "program": "dft", "energy_above_hull_meV_per_atom": 0, "magnetic_order": "none"}, "notes_on_the_results": {"notes": ["HSE06 puts the valence top at zone-boundary point k = (0.5, 0.5, −0.5), so the holes' masses may differ from these.", "With spin–orbit coupling the conduction bottom is at the zone-boundary point k = (1, 0, 0), so the electrons' masses may differ from these.", "The remaining notes are on the crystal's structure and ground state.", "The crystal's relaxation began in space group P2_1/c with 20 atoms in the primitive cell, and ended within 0.03 Å of the higher symmetry of space group C2/m."]}, "run_times": {"this_property": ["r²SCAN single point with band energies, 2 runs (10 atoms, 4×4×4 k-mesh): 7 s (bands at 1 k-point) and 16 s (bands at 113 k-points) on 4 vCPUs (Intel Xeon).", "r²SCAN single point with band energies, 4 runs (10 atoms, 4×4×4 k-mesh): from 5 s (bands at 268 k-points) to 10 s (bands at 292 k-points) on 16 vCPUs (AMD EPYC), summing to 25 s.", "BoltzTraP2, band interpolation and Boltzmann transport (10 atoms, 4 bands, 633 irreducible k-points): 8 s on 4 vCPUs (AMD EPYC).", "Together these used 8.7 vCPU-minutes."]}}